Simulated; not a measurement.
{"material": "amorphous Ni₆₀Fe₃₄Cu₆", "nominal_atomic_percent": {"Cu": 6.0, "Fe": 34.0, "Ni": 60.0}, "how_its_cells_were_made": "The learned potential PET-OMat-S 1.0 cooled 6 melts of about 100 atoms (starting temperature 1600 to 1900 K) at 41 to 130 K/ps, with its pressure corrected to DFT's, to 45% of their starting temperature, and then to 300 K in a few ps. VASP, in r²SCAN at one k-point, with collinear spin from a ferromagnetic start, then relaxed each glass's atoms and volume at 0 K. So fast a quench leaves more disorder than a real glass has, and the composition may really crystallise or unmix.", "cell": "Number 4 of 4. One cell's values scatter about the glass's.", "atoms_in_the_cell": {"Cu": 6, "Fe": 34, "Ni": 60}, "structure": {"method": "A learned potential's quench, relaxed in r²SCAN by VASP.", "cubic_cell_side_angstrom": 10.414, "positions_angstrom": {"Cu": [[5.17, 7.93, 8.6], [0.65, 3.38, 7.74], [0.47, 1.93, 5.74], [6.18, 5.13, 1.7], [1.34, 2.74, 10.0], [8.67, 7.61, 6.75]], "Fe": [[2.46, 5.12, 9.85], [0.1, 9.84, 6.32], [7.33, 7.46, 4.67], [4.68, 7.34, 0.67], [3.53, 5.37, 2.31], [0.44, 0.16, 4.02], [5.79, 1.28, 10.21], [2.18, 3.68, 5.8], [6.53, 9.98, 4.42], [6.4, 5.96, 9.68], [2.22, 6.01, 5.07], [10.09, 6.72, 0.95], [8.36, 1.34, 5.62], [7.67, 3.2, 2.23], [6.54, 3.53, 6.23], [4.69, 6.77, 4.92], [0.96, 8.97, 10.33], [10.27, 4.7, 9.59], [8.8, 6.64, 9.2], [8.87, 8.82, 0.31], [1.56, 8.38, 4.75], [6.2, 0.86, 2.19], [6.04, 8.56, 6.42], [1.98, 1.28, 7.75], [2.75, 9.99, 3.21], [9.69, 10.25, 1.97], [5.89, 0.83, 6.24], [6.28, 6.14, 6.98], [6.15, 4.92, 4.26], [2.3, 1.94, 3.77], [4.04, 2.27, 6.02], [4.09, 3.65, 3.98], [8.14, 0.2, 9.21], [5.41, 3.7, 8.39]], "Ni": [[10.29, 0.68, 10.13], [0.79, 7.54, 6.8], [3.29, 7.61, 3.04], [8.15, 5.39, 5.73], [2.12, 6.93, 0.93], [1.05, 6.48, 3.03], [4.41, 1.45, 8.18], [9.32, 7.82, 2.82], [8.9, 9.36, 4.61], [3.79, 2.52, 10.14], [2.74, 3.11, 1.7], [3.98, 9.78, 7.23], [6.8, 3.37, 10.32], [7.97, 5.84, 3.09], [9.9, 2.8, 1.18], [9.02, 2.7, 9.39], [3.86, 0.92, 1.52], [5.14, 2.97, 1.92], [8.48, 4.9, 0.65], [4.99, 9.31, 2.48], [7.14, 2.01, 8.01], [9.83, 8.99, 8.47], [6.07, 10.18, 8.33], [3.36, 7.48, 6.78], [4.27, 9.85, 9.71], [1.79, 9.34, 8.02], [8.29, 1.07, 3.34], [8.93, 3.27, 6.81], [5.78, 7.12, 2.88], [9.83, 4.67, 2.82], [9.95, 6.79, 4.86], [8.1, 1.22, 0.84], [1.01, 8.72, 2.29], [9.96, 5.57, 7.33], [7.78, 4.57, 8.38], [4.17, 9.09, 4.95], [1.98, 5.54, 7.45], [10.38, 2.43, 3.44], [4.57, 4.66, 0.16], [4.24, 5.78, 8.43], [7.45, 9.14, 2.46], [7.99, 9.91, 6.89], [4.46, 0.92, 4.03], [3.07, 3.5, 8.06], [2.96, 7.69, 9.27], [3.02, 9.1, 1.05], [1.68, 4.22, 3.51], [7.42, 8.3, 8.73], [2.43, 0.29, 5.6], [1.08, 4.73, 1.22], [4.3, 4.8, 6.27], [6.28, 2.34, 4.19], [0.0, 4.44, 5.21], [2.32, 0.53, 9.93], [0.76, 6.88, 9.1], [1.36, 0.95, 1.69], [9.77, 1.15, 7.74], [6.4, 9.34, 0.35], [7.45, 7.12, 1.05], [8.36, 3.47, 4.42]]}}, "density": {"method": "The volume that VASP's r²SCAN gave after the learned potential's quench.", "known_error": "Against 31 measured amorphous metals it was 3% high on average, and its root-mean-square error in a change was 9%.", "g_per_cm3": 8.53}}